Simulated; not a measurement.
{"material": "amorphous SiO₂/largely crystalline HfO₂ with an oxide layer of 75% Ta and 25% Pr", "family": "dipole layers between amorphous silica and largely crystalline hafnia", "design": {"dopant": "Pr", "codopant": "Ta", "share": 75}, "added_cations_1e14_per_cm2": {"Pr": 1.81, "Ta": 5.44}, "method": "Learned potentials made this structure. NEP89 quenched the two films, and PET-MAD relaxed them, and then, with every mass set to 25 u, melted the middle of the stack at 5000 K, held it at 3200 K for 4.5 ps, cooled it to 1400 K in 9 ps and then to 100 K, and relaxed it. r²SCAN in our DFT code at 500 eV (PAW, Γ point, dipole correction) then relaxed it for up to 12 steps, towards 0.12 eV/Å. Atoms tagged 0 stayed where the potentials put them, and those tagged 2 moved as one body. The undoped stacks' and crystalline oxides' values were calculated beforehand in our DFT code, with the same PAW files. A threshold shift is the vacuum step of a blank, which is the same stack with a layer of HfO₂, less this stack's. The learned potential is poor for open 4f shells, so it melted La in place of Pr, and only the DFT relaxation tells the two apart. There Pr is trivalent, with its 4f electrons held in the core, so their levels are left out of the gap.", "check_against_measurements": "This method missed its check: for six elements, differences between mean shifts were 0.32 V off, where 0.25 was allowed and predicting no change gives 0.44. That supports a large change's direction, and not its size. The other quantities are unchecked. No measured shift was compared for Pr.", "limits": "There is no silicon channel, gate metal or fixed charge, and the layer was put at the interface by hand. The potentials have no explicit long-range electrostatics. PET-MAD's energies favour large dipoles more than r²SCAN's do, so it probably exaggerates differences between layers. The slab's free faces can set its gap. The melt's height is fixed by an assumed volume for each oxide, which the added thickness mostly repeats.", "note": "This is one small glass. Its step scatters from glass to glass by 0.6 to 1.2 V, depending on the layer, so only the mean of many is a prediction. A state's shares are as our DFT code divides it among the atoms, and another division would give other shares.", "caution": "Some of these results are doubtful; see the notes after them.", "zero_of_the_shifts": "The blank only adds HfO₂ to HfO₂, which should shift nothing, yet its vacuum step lies 0.26 ± 0.05 V from that of the stack with no layer, for an unknown cause. So the zero of these shifts is unsure by about that much, and those from the blank were mostly more negative than the measured ones. This layer's mean shift is negative from the blank and positive from the stack with no layer, so the calculation doesn't show which way it moves a threshold.", "threshold_shift_of_all_cells_V": {"mean": -0.26, "standard_error": 0.074, "cells": 127, "mean_from_the_stack_with_no_layer": 0.009}, "r2SCAN": {"vacuum_step_hafnia_less_silica_eV": -3.242, "slab_gap_eV": 0.436, "highest_filled_state_shares": {"O": 0.93, "Si": 0.07, "Hf": 0.0, "Ta": 0.0, "Pr": 0.0}, "lowest_empty_state_shares": {"O": 0.36, "Si": 0.01, "Hf": 0.08, "Ta": 0.55, "Pr": 0.0}, "threshold_shift_V": 2.235, "largest_force_left_eV_per_angstrom": 0.749, "dopants": {"Pr": {"effective_coordination_number": 4.48, "oxygen_bond_angstrom": 2.389, "share_of_its_oxygens_on_Si": 0.55, "share_of_its_oxygens_on_Hf": 0.0}, "Ta": {"effective_coordination_number": 4.91, "oxygen_bond_angstrom": 1.939, "share_of_its_oxygens_on_Si": 0.22, "share_of_its_oxygens_on_Hf": 0.56}}, "Si_O_Si_bridges": 43, "oxygens_on_one_Si": 10, "O_O_bonds": 0}, "structure_from_the_learned_potentials": {"cell_angstrom": [10.5, 10.5, 30.0], "elements": "O Si O Si O O O O O O Si O Si O O O O Si O Si O O O Si O O Si O O O O Si Si Si O O Si O Si O O O O O O O Si Si Si O Si O Si Si O Si O O O O Si O Si Si O O O O O O Si O O Hf O O Hf Hf Hf Hf O Hf O O Hf O Hf Hf Hf Hf O Hf O O O Hf O O Hf Hf O O O O O O O O O O O Hf Hf O O O O O Hf O Hf Hf O Hf Hf O O O Hf O O O O O O O Hf O O O O O O O O Ta O Ta O O O O Ta O O O Ta Ta Pr O Pr O Ta O O O O O O O", "tags": "01110011101001001010010001100110000011100011000111010000011110111111101121121222211212222111122112211222212212121121222121121112222112111112121111111111111111111111111111", "positions_angstrom": [[3.092, 1.121, 7.78], [0.812, 9.341, 10.642], [5.333, 6.262, 9.934], [4.69, 1.226, 13.97], [2.183, 6.984, 5.989], [3.866, 6.94, 8.029], [1.731, 2.129, 9.878], [0.053, 7.933, 10.354], [1.908, 1.282, 12.447], [9.058, 6.115, 8.698], [2.327, 10.312, 12.948], [5.565, 9.463, 7.622], [1.804, 0.98, 8.745], [0.371, 5.33, 10.33], [3.583, 2.873, 5.966], [0.832, 9.074, 6.627], [8.097, 1.449, 10.403], [8.568, 6.41, 7.188], [1.776, 10.018, 9.522], [7.041, 9.083, 8.183], [3.903, 4.361, 8.263], [9.596, 5.332, 12.641], [1.005, 6.893, 8.3], [4.42, 4.039, 6.749], [9.868, 6.897, 6.298], [6.193, 0.592, 13.881], [7.777, 0.82, 14.26], [9.535, 0.22, 5.619], [8.294, 2.97, 8.248], [10.222, 2.354, 11.655], [3.932, 10.488, 13.177], [8.001, 0.454, 6.152], [0.483, 0.132, 6.354], [3.167, 1.306, 6.175], [6.786, 10.088, 5.414], [8.024, 4.979, 6.565], [1.682, 5.265, 11.237], [7.628, 6.502, 11.274], [8.147, 5.109, 11.898], [7.524, 7.674, 7.429], [7.779, 2.079, 5.973], [0.487, 0.898, 7.801], [6.86, 8.576, 9.738], [10.142, 7.285, 14.359], [7.997, 10.326, 7.681], [5.934, 3.531, 6.955], [3.774, 6.914, 6.385], [7.547, 2.879, 9.763], [1.303, 2.348, 11.417], [1.804, 9.172, 11.94], [7.532, 3.424, 6.897], [5.681, 7.956, 12.109], [3.947, 5.738, 9.136], [5.308, 9.598, 6.024], [4.627, 8.132, 5.673], [0.841, 7.464, 6.776], [4.285, 0.281, 5.607], [5.985, 2.998, 9.769], [4.455, 2.741, 13.545], [10.118, 10.355, 10.974], [9.208, 1.084, 11.475], [4.343, 5.45, 5.921], [10.413, 6.594, 9.431], [6.299, 7.342, 10.737], [8.239, 4.001, 10.769], [1.582, 6.14, 12.631], [1.938, 3.785, 11.877], [2.916, 5.734, 10.368], [8.623, 0.637, 12.915], [1.712, 0.873, 5.542], [0.22, 6.015, 13.562], [4.191, 1.184, 15.557], [3.646, 3.143, 22.579], [6.47, 4.955, 19.359], [0.073, 3.128, 18.728], [8.846, 8.389, 24.534], [1.236, 4.87, 19.1], [10.143, 3.138, 24.162], [2.232, 8.39, 23.061], [4.895, 3.138, 24.164], [6.366, 10.138, 22.772], [3.861, 10.175, 20.494], [2.336, 10.085, 19.163], [8.895, 6.638, 22.576], [9.283, 10.079, 20.416], [8.846, 1.391, 24.534], [10.143, 6.638, 24.162], [10.144, 10.137, 24.163], [7.48, 1.388, 23.058], [8.151, 2.748, 16.813], [5.425, 10.026, 19.123], [3.867, 3.145, 20.481], [9.452, 8.099, 16.717], [8.895, 10.137, 22.577], [3.597, 8.391, 24.537], [6.434, 1.333, 19.346], [7.701, 8.381, 20.829], [3.596, 4.895, 24.538], [2.23, 4.892, 23.062], [3.796, 6.652, 20.486], [5.33, 6.688, 18.903], [0.787, 4.889, 24.584], [3.596, 1.392, 24.536], [8.846, 4.89, 24.535], [1.118, 6.64, 22.773], [7.972, 2.276, 14.884], [8.897, 3.139, 22.576], [6.04, 8.388, 24.582], [10.192, 9.686, 18.552], [6.368, 3.138, 22.773], [7.856, 3.231, 18.902], [4.894, 10.138, 24.163], [1.528, 1.546, 18.849], [7.849, 10.236, 19.019], [6.039, 1.388, 24.585], [6.932, 8.685, 17.414], [1.117, 3.139, 22.775], [1.118, 10.14, 22.774], [7.481, 4.888, 23.058], [5.004, 8.335, 20.705], [2.23, 1.39, 23.062], [9.04, 6.597, 20.542], [10.31, 8.15, 20.465], [7.48, 8.389, 23.059], [1.32, 8.408, 19.008], [2.469, 4.89, 20.925], [5.336, 3.289, 18.894], [3.646, 10.14, 22.578], [4.894, 6.638, 24.162], [6.367, 6.638, 22.772], [3.646, 6.641, 22.578], [2.532, 3.362, 18.928], [9.168, 1.082, 17.07], [0.788, 8.389, 24.586], [7.857, 1.434, 20.881], [1.726, 0.914, 16.966], [9.27, 3.027, 20.374], [5.019, 4.934, 20.741], [7.73, 4.861, 20.942], [0.788, 1.388, 24.586], [3.515, 3.777, 16.355], [6.039, 4.887, 24.584], [2.5, 8.355, 20.913], [2.377, 6.616, 19.0], [7.221, 4.632, 13.191], [6.82, 5.104, 14.961], [8.014, 10.043, 15.272], [2.558, 9.908, 16.098], [7.802, 6.594, 18.978], [1.72, 9.986, 14.415], [10.25, 4.973, 20.467], [5.068, 1.44, 20.81], [8.606, 9.731, 17.165], [0.671, 5.194, 14.918], [10.392, 1.252, 20.352], [6.254, 3.905, 16.41], [9.732, 6.339, 16.067], [4.661, 2.46, 17.002], [5.886, 8.425, 14.319], [8.685, 4.681, 16.143], [3.224, 4.494, 14.271], [1.746, 8.542, 17.007], [6.42, 8.303, 19.24], [7.649, 6.742, 15.251], [2.538, 1.486, 20.851], [6.487, 1.55, 17.269], [3.875, 1.428, 18.306], [4.192, 9.066, 15.73], [0.188, 5.949, 17.662], [5.156, 5.877, 14.659]]}, "structure_after_r2SCAN": {"cell_angstrom": [10.5, 10.5, 30.0], "elements": "O Si O Si O O O O O O Si O Si O O O O Si O Si O O O Si O O Si O O O O Si Si Si O O Si O Si O O O O O O O Si Si Si O Si O Si Si O Si O O O O Si O Si Si O O O O O O Si O O Hf O O Hf Hf Hf Hf O Hf O O Hf O Hf Hf Hf Hf O Hf O O O Hf O O Hf Hf O O O O O O O O O O O Hf Hf O O O O O Hf O Hf Hf O Hf Hf O O O Hf O O O O O O O Hf O O O O O O O O Ta O Ta O O O O Ta O O O Ta Ta Pr O Pr O Ta O O O O O O O", "tags": "01110011101001001010010001100110000011100011000111010000011110111111101121121222211212222111122112211222212212121121222121121112222112111112121111111111111111111111111111", "positions_angstrom": [[3.092, 1.121, 7.78], [0.721, 9.36, 10.497], [5.316, 6.274, 9.926], [4.643, 1.183, 13.479], [2.183, 6.984, 5.989], [3.866, 6.94, 8.029], [1.769, 2.081, 9.925], [-0.062, 7.956, 10.289], [1.684, 1.274, 12.551], [9.058, 6.115, 8.698], [2.203, 10.266, 12.852], [5.565, 9.463, 7.622], [1.804, 0.98, 8.745], [0.353, 5.345, 10.32], [3.583, 2.873, 5.966], [0.832, 9.074, 6.627], [7.92, 1.485, 10.398], [8.568, 6.41, 7.188], [1.791, 9.976, 9.446], [7.041, 9.083, 8.183], [3.903, 4.361, 8.263], [9.548, 5.342, 12.604], [1.005, 6.893, 8.3], [4.42, 4.039, 6.749], [9.868, 6.897, 6.298], [6.147, 0.573, 13.308], [7.647, 0.788, 13.923], [9.535, 0.22, 5.619], [8.294, 2.97, 8.248], [10.14, 2.387, 11.507], [3.809, 10.461, 12.776], [8.001, 0.454, 6.152], [0.483, 0.132, 6.354], [3.167, 1.306, 6.175], [6.786, 10.088, 5.414], [8.024, 4.979, 6.565], [1.655, 5.252, 11.212], [7.602, 6.516, 11.262], [8.116, 5.101, 11.819], [7.524, 7.674, 7.429], [7.779, 2.079, 5.973], [0.487, 0.898, 7.801], [6.86, 8.584, 9.738], [10.028, 7.326, 14.266], [7.997, 10.326, 7.681], [5.934, 3.531, 6.955], [3.774, 6.914, 6.385], [7.46, 2.942, 9.723], [1.228, 2.322, 11.419], [1.604, 9.175, 11.847], [7.532, 3.424, 6.897], [5.624, 7.929, 12.07], [3.947, 5.738, 9.136], [5.308, 9.598, 6.024], [4.627, 8.132, 5.673], [0.841, 7.464, 6.776], [4.285, 0.281, 5.607], [5.942, 3.176, 9.748], [4.408, 2.734, 13.203], [10.053, 10.435, 10.664], [9.152, 1.102, 11.298], [4.343, 5.45, 5.921], [10.398, 6.599, 9.408], [6.277, 7.35, 10.704], [8.282, 4.02, 10.697], [1.554, 6.134, 12.62], [1.847, 3.774, 11.895], [2.92, 5.691, 10.385], [8.747, 0.564, 12.784], [1.712, 0.873, 5.542], [0.159, 6.059, 13.494], [4.28, 0.996, 15.082], [3.276, 2.825, 22.077], [6.13, 4.631, 18.765], [-0.399, 2.891, 18.154], [8.477, 8.071, 24.032], [0.941, 4.533, 18.718], [9.774, 2.82, 23.66], [1.862, 8.072, 22.559], [4.526, 2.82, 23.662], [5.997, 9.82, 22.27], [3.567, 9.829, 19.96], [2.298, 9.606, 18.397], [8.526, 6.32, 22.074], [9.031, 9.859, 20.021], [8.477, 1.073, 24.032], [9.774, 6.32, 23.66], [9.775, 9.819, 23.661], [7.111, 1.07, 22.556], [8.211, 2.617, 16.599], [5.247, 9.698, 18.737], [3.508, 2.766, 19.964], [9.305, 8.088, 16.654], [8.526, 9.819, 22.074], [3.228, 8.073, 24.035], [6.111, 1.032, 18.906], [7.351, 8.041, 20.304], [3.227, 4.577, 24.036], [1.861, 4.574, 22.56], [3.511, 6.323, 19.983], [4.994, 6.392, 18.355], [0.418, 4.571, 24.082], [3.227, 1.074, 24.034], [8.477, 4.572, 24.033], [0.749, 6.322, 22.271], [7.788, 2.202, 14.677], [8.528, 2.821, 22.074], [5.67, 8.07, 24.08], [10.235, 9.774, 18.336], [5.999, 2.82, 22.271], [7.528, 2.929, 18.543], [4.525, 9.82, 23.661], [0.978, 1.127, 18.376], [7.702, 10.069, 18.565], [5.67, 1.07, 24.083], [6.682, 8.494, 16.963], [0.748, 2.821, 22.273], [0.748, 9.822, 22.272], [7.112, 4.57, 22.556], [4.66, 7.987, 20.219], [1.861, 1.072, 22.56], [8.745, 6.291, 19.955], [9.924, 7.911, 19.972], [7.111, 8.071, 22.557], [0.978, 8.005, 18.528], [2.116, 4.542, 20.451], [5.046, 2.924, 18.527], [3.276, 9.822, 22.076], [4.525, 6.32, 23.66], [5.998, 6.32, 22.269], [3.277, 6.323, 22.076], [2.121, 2.929, 18.49], [9.172, 0.878, 16.617], [0.419, 8.071, 24.084], [7.472, 1.138, 20.464], [1.552, 0.745, 16.565], [8.898, 2.81, 19.992], [4.656, 4.625, 20.181], [7.378, 4.612, 20.423], [0.419, 1.07, 24.084], [3.453, 3.548, 16.046], [5.67, 4.569, 24.082], [2.118, 8.074, 20.384], [2.129, 6.226, 18.516], [7.186, 4.567, 13.102], [6.763, 5.012, 14.855], [7.712, 9.936, 14.924], [2.44, 9.583, 16.069], [7.473, 6.282, 18.415], [1.777, 9.768, 14.311], [9.951, 4.634, 20.101], [4.688, 1.098, 20.368], [8.355, 9.668, 16.761], [0.525, 5.245, 14.897], [10.011, 1.13, 20.09], [6.214, 3.874, 16.388], [9.556, 6.313, 15.903], [4.604, 2.172, 16.548], [5.812, 8.391, 14.245], [8.642, 4.57, 15.944], [3.214, 4.449, 14.037], [1.447, 8.119, 16.551], [6.12, 7.935, 18.713], [7.636, 6.654, 15.107], [2.158, 1.027, 20.279], [6.466, 1.331, 16.867], [3.862, 1.03, 17.766], [4.076, 8.838, 15.712], [-0.223, 6.009, 17.741], [5.119, 5.818, 14.546]]}, "notes_on_the_results": {"known_limit": "Where our DFT code holds a lanthanide's 4f shell in the core, it uses pslibrary's PAW files with an added f projector. That projector was set by agreement with VASP, so a repeat in VASP isn't wholly independent. "}, "run_times": ["melt and quench of 2 cells with the learned potential PET-MAD, 64 runs (170 atoms): 3,091 to 5,997 s each on 4 vCPUs (AMD EPYC, Intel Xeon).", "r²SCAN relaxation in our DFT code, 128 runs (170 atoms): 136 to 836 s each on 16 vCPUs (AMD EPYC, Intel Xeon).", "HSE06 single point in our DFT code, 4 runs (170 atoms): 491 to 578 s each on 16 vCPUs (AMD EPYC)."]}